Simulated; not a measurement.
{"formula": "CuB2O4", "space_group": "I-42d", "property": "refractive index and optical absorption", "method": {"name": "r²SCAN by independent particles, moved to HSE06's gap, without excitons, local fields, phonons or spin–orbit coupling", "program": "dft", "known_error": "We have no test on magnets, and in our tests on 54 other crystals with direct gaps over 1.2 eV, it missed the refractive index measured below the gap by 3% on average."}, "notes": ["The onsets share the error of HSE06's gap. In our tests on nine magnetic oxides of copper, HSE06's gap was always wider than the measured one, by 1.4 eV on average.", "Coordinates of k are in the reciprocal axes of the conventional cell.", "The remaining notes are on the crystal's structure and ground state.", "r²SCAN can choose the wrong magnetic order, or give one to a crystal that really has none."], "caution": "Some of these results are doubtful; see the notes after them.", "values": {"refractive_index_at_long_wavelengths": 1.77, "electronic_permittivity": 3.12, "refractive_index_at_589_nm": 1.8, "refractive_index_at_589_nm_by_polarisation": {"across c": 1.81, "along c": 1.76}, "birefringence_at_long_wavelengths": 0.041, "birefringence_at_589_nm": 0.052, "abbe_number": 32, "onset_of_direct_absorption_at_1_per_μm_eV": 3.87, "onset_above_band_gap_eV": 0.12, "onset_of_direct_absorption_at_10_per_μm_eV": 4.12, "direct_absorption_at_589_nm_per_μm": 0, "efficiency_of_an_ideal_solar_cell_0.5_μm_thick_by_direct_absorption_percent": 0.2}, "measured": ["The measured optical gap is about 4 eV, the edge of charge-transfer absorption, at an unstated temperature, taken here to be of the form with space group I-42d (quoted by Molchanova et al., arXiv:1710.03254, 2017).", "A measured optical gap includes the effect of vibrations, which usually narrow it, by as much as 1 eV in the widest gaps. The exciton's binding lowers it too, and only some calculations include that. It can lie above a calculated one where the gap is indirect or forbidden, or where it is read from a Tauc plot, which depends on the kind of transition that is assumed.", "Measured: refractive index 1.75 (at 589 nm).", "Measured: size of the birefringence 0.0031 (at 800 nm, 293 K, static birefringence at the 1.55 eV probe energy)."], "structure": {"cell": {"a": 11.483, "c": 5.626}, "sites": [["Cu", "4a", 0, 0, 0], ["Cu", "8d", 0.4182, 0.25, 0.125], ["B", "8d", 0.9995, 0.25, 0.125], ["B", "16e", 0.1477, 0.6851, 0.4473], ["O", "8d", 0.2528, 0.25, 0.125], ["O", "8d", 0.5837, 0.25, 0.125], ["O", "16e", 0.0697, 0.6588, 0.2448], ["O", "16e", 0.074, 0.1879, 0.2979]], "relaxed_in": "r²SCAN", "starting_structure": "a measured one from the Crystallography Open Database"}, "ground_state": {"method": "r²SCAN", "program": "dft", "energy_above_hull_meV_per_atom": 0, "magnetic_order": "ferrimagnetic", "kind_of_order_is_decided_in_this_method": false}, "notes_on_the_results": {"notes": ["Every transition is moved up by 2.31 eV, which makes the least direct gap 3.76 eV, as in HSE06. That is also its band gap, to within 0.02 eV.", "The transition across r²SCAN's least direct gap, at a point near k = (1, 0, 0.2), is forbidden or nearly so: its Kane energy 2|p|²/m is under 0.01 eV. No transition at that point up to 3.0 eV higher has a mean Kane energy of 1 eV.", "The polarisations' onsets lie close together: their spread, from where one reaches 1 per μm to where all do, is 0.06 eV.", "Up to 11 eV, the mean ε₂, smoothed, has peaks of 1.5 at 4.2 eV, 1.3 at 6.1 eV and 1.4 at 7.6 eV.", "The shift exceeds the gap that it corrects, so the strength of the absorption near the edge is uncertain. Where that absorption is strong, the index is uncertain too, even at long wavelengths. In a magnet one shift for all transitions is crude, and those within an ion's own shell, which colour many such crystals, are missing.", "The remaining notes are on the crystal's structure and ground state.", "The magnetic order is undecided, since the lowest states are too close to rank with confidence.", "The gap depends on the order: in r²SCAN and on the same k-points, another state, with opposed spins and no net moment, has a gap that is 0.13 eV wider.", "Without a U, the gap in r²SCAN of a compound with moments on an open d shell can be several times too narrow."]}, "run_times": {"this_property": ["HSE06 single point with band energies (42 atoms, 24 k-points, bands at 3 k-points, spin-polarised): 3.0 min on 16 vCPUs (AMD EPYC).", "r²SCAN single point with independent-particle optics, 2 runs (42 atoms, 160 k-points, spin-polarised): 2.0 min (1 k-point for the optics, 50 empty bands) and 14 min (95 empty bands) on 16 vCPUs.", "Together these used 5.1 vCPU-hours."]}}